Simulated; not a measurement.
{"formula": "C6H12N2O2S", "space_group": "P-1", "property": "relaxed structure and formation energy", "method": {"name": "r²SCAN+rVV10", "program": "dft", "known_error": "On molecular and organic crystals with hydrogen in our tests, none with a Hubbard U, it put 14 formation energies 0.1 eV per atom below their measured enthalpies, and made volumes 5% too small, on average. Its competing phases and elements may have used any of our builds. Put on one zero, their energies agreed within 0.13 meV per atom in nine of ten, but about one magnetic run in fifty ended in another state."}, "notes": ["The hull is built from a list of measured and predicted phases of these elements, in the same method. Most of those were relaxed by a learned potential and then loosely by DFT, which in a few left the potential's cell as it was.", "The formation energy leaves out zero-point energy, which matters with so much hydrogen, and in our tests those of compounds rich in N–H bonds lay 0.06 to 0.19 eV per atom below their measured enthalpies.", "The cohesive energy is relative to free atoms, and not to free molecules.", "An organic compound can lie far above the hull and still keep, since its bonds change only over high barriers.", "The groups are judged by their atoms' distances, and leave out bonds to metals.", "A label such as C1 counts that element's sites, in the structure's order.", "The formation energy is relative to graphite, H₂ molecules, O₂ molecules, N₂ molecules and orthorhombic S₈.", "Our list of phases has no other structure of this formula, so none was compared.", "In a crystal of molecules, the gap in r²SCAN+rVV10 was typically 35 to 45% narrower than by G₀W₀ in our tests."], "values": {"formation_energy_eV_per_atom": -0.342, "energy_above_hull_meV_per_atom": 117, "cohesive_energy_eV_per_atom": 4.37, "band_gap_eV": 4.02, "gap_is_direct": false, "least_direct_gap_eV": 4.06, "density_g_per_cm3": 1.54, "volume_Å3_per_atom": 8.28, "magnetic_order": "none", "covalent_groups_of_non_metals_per_formula_unit": {"C6H12N2O2S": 1}, "dimensions_of_bonding": 0, "is_polar": false, "nearest_neighbours_Å": {"H–O": 0.98, "H–N": 1.02, "C–H": 1.09, "C–N": 1.34, "C–O": 1.43, "C–S": 1.7}, "neighbours": {"C1 and C2": "1 O at 1.43 Å, 1 N at 1.46 Å and 2 C at 1.51 to 1.52 Å", "C3": "2 H at 1.09 Å (108° apart) and 2 C at 1.52 Å (C–C–C 112°)", "C4 and C5": "3 H at 1.09 Å and 1 C at 1.51 to 1.52 Å", "C6": "2 N at 1.34 Å (119° apart) and 1 S at 1.70 Å", "H1, H2, H3, H5, H6, H10, H11 and H12": "1 C at 1.09 Å", "H4": "1 O at 0.99 Å, facing 1 S at 2.20 Å (O–H···S 172°)", "H7": "1 O at 0.98 Å, facing 1 O at 1.86 Å (O–H···O 141°)", "H8": "1 N at 1.02 Å, facing 1 O at 2.03 Å (N–H···O 162°)", "H9": "1 N at 1.02 Å, facing 1 S at 2.45 Å (N–H···S 148°)", "O1 and O2": "1 H at 0.98 to 0.99 Å and 1 C at 1.43 Å", "N1 and N2": "1 H at 1.02 Å and 2 C at 1.34 to 1.46 Å (C–N–C 124 to 125°)", "S": "1 C at 1.70 Å"}, "lowest_mixture_of_other_formulas": [{"formula": "(NH4)2S", "space_group": "Fm-3m", "share_of_atoms": 0.478, "formation_energy_eV_per_atom": -0.377, "structure_is_from": "OQMD"}, {"formula": "H2O", "space_group": "R-3", "share_of_atoms": 0.261, "formation_energy_eV_per_atom": -1.067, "structure_is_from": "the Materials Project"}, {"formula": "C", "share_of_atoms": 0.261}], "energy_above_that_mixture_meV_per_atom": 117}, "measured": ["Measured at an unlisted temperature: a = 5.242 Å, b = 8.705 Å, c = 9.437 Å, α = 74.81°, β = 88.67° and γ = 79.71° (Aliyeva et al., Acta Crystallographica E, 2011; COD 2231419). The relaxed volume is 6.8% smaller. In the measured cell, the relaxed fractional coordinates put every atom but H within 0.14 Å of its measured place, and every H within 0.27 Å. A measured place of H is often rough, above all where it was found with X-rays, which hardly see H and put it too near the atom that it is bonded to.", "Measured: volume 8.89 Å³/atom (296 K, diffraction)."], "structure": {"cell": {"a": 5.097, "b": 8.601, "c": 9.226, "alpha": 74.2, "beta": 88.4, "gamma": 78.38}, "sites": [["C", "2i", 0.1291, 0.2112, 0.2032], ["C", "2i", 0.1325, 0.2741, 0.4543], ["C", "2i", 0.2223, 0.1461, 0.3674], ["C", "2i", 0.2477, 0.0954, 0.1096], ["C", "2i", 0.2496, 0.2175, 0.6132], ["C", "2i", 0.2589, 0.4679, 0.2232], ["H", "2i", 0.1462, 0.0345, 0.4193], ["H", "2i", 0.1867, 0.9772, 0.1535], ["H", "2i", 0.1757, 0.1481, -0.0075], ["H", "2i", 0.223, 0.7177, 0.9042], ["H", "2i", 0.1871, 0.1036, 0.6737], ["H", "2i", 0.1779, 0.3106, 0.6729], ["H", "2i", 0.2283, 0.6815, 0.632], ["H", "2i", 0.2421, 0.5081, 0.4289], ["H", "2i", 0.2748, 0.396, 0.0335], ["H", "2i", 0.4411, 0.1144, 0.3718], ["H", "2i", 0.4661, 0.0745, 0.1136], ["H", "2i", 0.4674, 0.1977, 0.6121], ["O", "2i", 0.152, 0.6901, 0.5336], ["O", "2i", 0.1567, 0.7653, 0.7984], ["N", "2i", 0.2106, 0.3692, 0.1413], ["N", "2i", 0.2255, 0.4236, 0.3724], ["S", "2i", 0.3642, 0.6463, 0.1409]], "relaxed_in": "r²SCAN+rVV10", "before_relaxation": {"source": "a measured one from the Crystallography Open Database", "space_group": "P-1", "cell": {"a": 5.242, "b": 8.705, "c": 9.437, "alpha": 74.81, "beta": 88.67, "gamma": 79.71}, "sites": [["C", "2i", 0.132, 0.214, 0.202], ["C", "2i", 0.1366, 0.2801, 0.4468], ["C", "2i", 0.2177, 0.1531, 0.3624], ["C", "2i", 0.2428, 0.0978, 0.1117], ["C", "2i", 0.254, 0.2282, 0.601], ["C", "2i", 0.2615, 0.4688, 0.22], ["H", "2i", 0.1433, 0.0581, 0.4075], ["H", "2i", 0.1827, 0.9971, 0.1486], ["H", "2i", 0.1869, 0.1437, 0.0109], ["H", "2i", 0.1954, 0.7209, 0.8935], ["H", "2i", 0.1966, 0.1312, 0.6551], ["H", "2i", 0.1999, 0.3124, 0.6494], ["H", "2i", 0.2022, 0.6766, 0.6251], ["H", "2i", 0.2349, 0.5033, 0.416], ["H", "2i", 0.2746, 0.3901, 0.0457], ["H", "2i", 0.405, 0.1213, 0.3688], ["H", "2i", 0.4287, 0.079, 0.1183], ["H", "2i", 0.4397, 0.2081, 0.5962], ["O", "2i", 0.1369, 0.6862, 0.5375], ["O", "2i", 0.1437, 0.7598, 0.8009], ["N", "2i", 0.221, 0.3678, 0.1413], ["N", "2i", 0.2262, 0.4277, 0.3648], ["S", "2i", 0.3595, 0.6466, 0.1391]]}}, "notes_on_the_results": {"notes": ["DFT reaches this structure both by itself and after a learned potential has taken the relaxation's first steps. No distortion of lower symmetry was looked for, except any that an order of spins or orbitals brings, so the crystal may be unstable against one.", "Its volume ends 7% smaller than in the measured structure from which it began. The calculation leaves out thermal and zero-point expansion.", "The strongest bonds, judged by their lengths, form separate C₆H₁₂O₂N₂S groups, and the shortest contact between those is H–O at 2.03 Å. Between atoms other than H it is O–N at 3.01 Å.", "The relaxed crystal is itself among the listed phases, and the Materials Project or the COD lists a sample in its space group.", "No moments survive from a start with parallel spins.", "The band gap is indirect, from Γ to the zone-boundary point k = (0, 0.5, 0). The least direct gap lies at the zone-boundary point k = (0, 0.5, 0). Here k is in the reciprocal axes of the conventional cell."]}, "run_times": {"relaxation_and_ground_state": ["The learned potential PET-MAD, first guess at the structure, which DFT may not use (46 atoms): 23 s on 4 vCPUs (Intel Xeon).", "r²SCAN+rVV10 single point, 2 runs (46 atoms, 24 k-points, spin-polarised): 8 to 10 s each on 16 vCPUs (AMD EPYC).", "r²SCAN+rVV10 relaxation, 4 runs (46 atoms): from 13 s (20 k-points, 5 steps) to 20 s (24 k-points, 13 steps) on 16 vCPUs (AMD EPYC), summing to 62 s.", "r²SCAN+rVV10 single point with band energies, 2 runs (46 atoms, 30 k-points): 8 s (bands at 14 k-points) and 17 s (bands at 100 k-points) on 16 vCPUs (AMD EPYC).", "Together these used 30 vCPU-minutes."]}}